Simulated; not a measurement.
{"formula": "BaCrRuP2", "space_group": "I-4m2", "property": "electric field gradients and quadrupole couplings", "method": {"name": "r²SCAN", "program": "dft", "known_error": "In our tests on 74 crystals, none a known magnet or with a U, 83 quadrupole couplings lay typically 10% from the measured ones, but small ones can be far off, and in four salts with nearly degenerate d orbitals Fe's Mössbauer splittings were mostly 1.6 to 3 times too large."}, "notes": ["The gradients are for atoms at rest. Vzz is the tensor's principal value of largest size. A coupling is the size of eQVzz/h, for the isotope's tabulated quadrupole moment Q (Stone, IAEA, INDC(NDS)-0833, 2021).", "The gradients are those of the magnetic state, whose order, uneven filling of the orbitals or slight distortion can give a site a gradient or an asymmetry that the structure's symmetry forbids. Where it makes a site's atoms differ, the largest is given. An NQR line leaves out the hyperfine field of that order, which would split it.", "The remaining notes are on the crystal's structure and ground state.", "r²SCAN puts the magnetic metals Cr, Fe and Co too low in energy beside many of their compounds, so one that has been made can seem unstable, most of all where that element is among its competing phases.", "r²SCAN can give a metal moments that are too large, or that the real one lacks, and can choose the wrong order."], "caution": "Some of these results are doubtful; see the notes after them.", "structure": {"cell": {"a": 4.003, "c": 12.524}, "sites": [["Ba", "2a", 0, 0, 0], ["Cr", "2c", 0, 0.5, 0.25], ["Ru", "2d", 0, 0.5, 0.75], ["P", "4e", 0, 0, 0.3467]], "relaxed_in": "r²SCAN", "starting_structure": "a calculated one from the Alexandria database"}, "values": {"sites": {"Ba": {"Vzz_1e21_V_per_m2": -9.86, "asymmetry": 0.0, "Vzz_axis": "along c", "isotope": "137Ba", "quadrupole_coupling_size_MHz": 56.3, "highest_NQR_line_MHz": 28.1}, "Cr": {"Vzz_1e21_V_per_m2": 3.58, "asymmetry": 0.0, "isotope": "53Cr", "quadrupole_coupling_size_MHz": 13.0, "highest_NQR_line_MHz": 6.49}, "Ru": {"Vzz_1e21_V_per_m2": 3.27, "asymmetry": 0.0, "isotope": "101Ru", "quadrupole_coupling_size_MHz": 36.3, "highest_NQR_line_MHz": 10.9}, "P": {"Vzz_1e21_V_per_m2": -1.97, "asymmetry": 0.36}}}, "ground_state": {"method": "r²SCAN", "program": "dft", "energy_above_hull_meV_per_atom": 19, "magnetic_order": "antiferromagnetic"}, "notes_on_the_results": {"notes": ["At Cr, Ru and P, a coarser mesh of k-points may change the gradient by up to a quarter, or by 0.04 × 10²¹ V/m² where it is small."]}, "run_times": {"this_property": ["r²SCAN single point with electric field gradients, 2 runs (10 atoms, spin-polarised): 25 s (968 k-points) and 53 s (2,000 k-points) on 16 vCPUs (AMD EPYC)."]}}